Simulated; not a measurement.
{"defect": "a vacancy of O", "passivant": "H", "place": "6.7 Å into the amorphous In₃GaZn₂O₈ from interface 2, amorphous In₃GaZn₂O₈ over amorphous Al₂O₃", "stack": "amorphous Al₂O₃ on amorphous In₃GaZn₂O₈", "series": ["the passivants of one O vacancy (at O75, a vacancy of O) in a stack of amorphous Al₂O₃ on amorphous In₃GaZn₂O₈, by the passivant", "H at the O vacancy of amorphous In₃GaZn₂O₈ in a stack of amorphous Al₂O₃ on amorphous In₃GaZn₂O₈, by its depth at interface 1, amorphous In₃GaZn₂O₈ under amorphous Al₂O₃", "H, at the vacancy that O75 leaves in a stack of amorphous Al₂O₃ on amorphous InGa₃Zn₂O₈, and in stacks made from the same glass, by the channel's share of In among In and Ga"], "model": "The clean cell has 270 atoms and is 11.0 × 11.0 Å in the plane. It repeats 15 Å of amorphous In₃GaZn₂O₈ and 12 Å of amorphous Al₂O₃, with no vacuum. The periodic stack has 15 Å of amorphous In₃GaZn₂O₈ and 12 Å of amorphous Al₂O₃, with two abrupt interfaces and no hydrogen. Both glasses were melted and quenched together, with walls to keep their cations from mixing, on the learned potential NEP89, and then annealed on the learned potential PET-MAD, while a restraint kept the layers from polarising along the normal. This one was chosen from 8 that r²SCAN relaxed, by their energies, gaps, built-in fields and odd coordinations. It was quenched as InGaZnO₄, and In then replaced half of the Ga, evenly in depth and on the sites with more neighbours. r²SCAN aged it by keeping whichever of 882 local disturbances lowered it, and relaxed its atoms and its period at a fixed area. The glass rearranged on that replacement, with atoms moving by up to 2.1 Å, so a site may have other neighbours than in the InGaZnO₄ stack. It is one model of many possible local structures.", "method": "Plane-wave PAW DFT in our DFT code, with waves that fade out about a cutoff of 510 eV and end at 561, the one k-point (¼, ¼, ¼) and 0.01 eV of Gaussian smearing. The meta-GGA r²SCAN and the screened hybrid HSE06 each relaxed all the atoms, at a fixed lattice. The learned potential PET-MAD, which knows no charge, relaxed 46 starts of the bare defect and 86 with the passivant, and proposed their forms. Rough neutral single points, and then the relaxed states' orbitals, suggested which charges could be stable with the Fermi level between about -0.2 and 2.5 eV on HSE06's scale below. No charge past ±4 was tried, nor past ±2 in a cell that differs from the clean one only by an O atom or an added H. r²SCAN relaxed the likeliest forms, and any that were built by rule, with the charge +2, +1 or 0 when bare and +3 or 0 with the passivant. In each charge that the bare defect or the passivated one held, it also relaxed any new form among the lowest two that another learned potential found from those forms and 32 or more distortions. For the bare and the passivated defect that search had two rounds, whose starts and forms are counted together, repeats included. The second had more and other distortions, and handed up to twice as many forms to r²SCAN. At the last, a form in which the passivant had left the vacancy also counted if its charge lay at either of them. Where the passivant lay over 1.2 Å above or below the vacancy, and the fitted dipole put the charge towards that, the model of the images was centred where that dipole was least, of five points from one to the other. HSE06 relaxed the lowest of them, and further starts. Each charge's lowest state was then solved again with a free spin and a search for lower electronic states. A charge counts only if it stays at the defect, and its periodic images are removed by this study's own solution of Komsa and Pasquarello's model for layered dielectrics. The single points are only of the charges that HSE06 holds. So small a cell can't show a shallow level. A layer's band edges are calculated apart, in the same functional on a k-mesh, and lined up by the potential at its inner atoms. They are the bulk material's, and lack a thin layer's confinement, though a monolayer's are those of the lone sheet. A crystal's have r²SCAN's shift from spin–orbit coupling, which nothing else has, and a glass's lie in the tails of its bands. No energy has vibrations or temperature.", "known_errors": "Against 10 measured activation energies of H₂'s reaction with dangling bonds and of the H's loss, with zero-point terms, HSE06 was 0.35 eV off on average (16% of their size). That missed our marks, but beat predicting no change between like cases. The others' mean misses were: HISS 0.36 eV (17%), r²SCAN 0.39 eV (18%). At the Si and Ge of a channel, its barriers counted from H₂ in the gas were on average 0.33 eV too low (21%), and its energies to free an H atom 0.48 eV too high (18%). Some of the measured barriers count from H₂ dissolved in the oxide, which could move that first error by 0.1 eV (6%) either way. Those are all in Si, SiGe, SiC or SiO₂, and no other material's, passivant's or step's energy was checked. r²SCAN's anharmonic X–H stretches were on average 2.6% from 12 measured ones, some of them on free surfaces. That failed our check, as it did no better between like cases than predicting no change. Against 10 measured levels of dangling bonds at Si and SiC under SiO₂, HSE06 was 0.58 eV off on average (28% of the gap). That failed our check, as it did no better between like cases than predicting no change. On Si its +1/0 levels were on average 0.31 eV too low (28%), and its 0/−1 levels 0.13 eV too high (12%). On SiC those of a C adatom over a second-layer C, which may not be the measured centre, were 2.01 eV too high (62%). Against 46 measured levels of main-group defects in bulk crystals, placed in the middle of such stacks' channels, HSE06 gave a value for 43, and was 0.13 eV off on average (7% of the gap). That missed our marks, but beat predicting no change between like cases. Against 24 measured levels of transition metals placed likewise, HSE06 was 0.18 eV off on average (13% of the gap). That passed our check. Against 9 measured levels in insulators, which are less surely assigned, HSE06 gave a value for 7, and was 0.54 eV off on average (8% of the insulator's calculated gap), mostly too low. That missed our marks, but beat predicting no change between like cases. Against 36 measured valence offsets at insulators, HSE06 was 0.73 eV off on average (36% of their size), mostly too low. That missed our marks, but beat predicting no change between like cases. HSE06's isotropic hyperfine couplings were a median of 22% from 9 measured ones. That missed our marks, but beat predicting no change between like cases. A 4×4 k-mesh moved r²SCAN's formation energies of seven defects by up to 0.03 eV (about 1%) in a stack on Si that is 12 Å wide, and a Si vacancy's by 0.18 eV (about 5%) in one of 11 Å. The search for forms had one round unless the method says two, and it can miss a lower one, above all in a glass. After one round, a harder search put some charge over 0.1 eV lower in r²SCAN in 18 of 70 random defects, by 0.55 eV on average (19% of those formation energies) and up to 1.3. After two, a third round did so in 8 of 50 others, by 0.47 eV on average (23% of those formation energies) and up to 1.0. A state with fewer than two unpaired electrons had our DFT code's light search for lower electronic states, and its standard one lowered none of 180 such states. In 139 defects, VASP's r²SCAN levels on the same structures differed by 0.02 eV on average (0.8% of the first layer's HSE06 gap). In 73 cases drawn at random, a wider search from another seed found a passivated form over 0.1 eV lower in r²SCAN for 21, by up to 3.44 eV (74% of its binding energy). In 69 cases, VASP's r²SCAN binding energy on the same structures differed by 0.03 eV on average (0.5%).", "notes": ["In HSE06's charge +3 the passivant has left the vacancy's neighbours, and bonds only to O261. The vacancy has itself moved or spread, so that charge's energies and levels include a rearrangement, which the bare defect's may lack. ", "The lone interstitial: In HSE06's charge +1 it brings the new bonds Ga18–O129, Ga18–O193, In23–O127, Zn43–O104 and O78–H271.", "Where a charge has rebonded, that goes into its binding and reaction energies too.", "Bare: In HSE06's charge +2 every held start rebonded, so that the defect left the site at which it was made, or spread into the glass. A level to a charge that stayed includes that rearrangement, which needn't be undone when the carrier returns.", "Bare: In charge +2 the atoms ended in different forms in HSE06 and r²SCAN, so part of their difference is one of structure.", "Bare: No vacancy was annealed. An ionic glass can close up around an ionised one, so charge +2 may reach lower forms, which would raise its levels. In two bulk cells of amorphous IGZO, anneals gained 0.5 to 0.9 eV, though much of that may have been the glass's own ageing.", "Bare: A level within about 1 eV of an edge of amorphous In₃GaZn₂O₈ may be that of a carrier which the glass traps by itself, beside the defect.", "Bare: At a level outside the gap of amorphous In₃GaZn₂O₈, one of the two charges would in time give its carrier to those bands. It stays at the defect here, since this thin cell's gap is wider or its own atoms hold it.", "With the passivant: In HSE06 these atoms have left their sites in the clean stack, by up to 1.7 Å: in charge +3, O243. The energies and levels of such a charge include that rearrangement.", "With the passivant: In charge +3 the atoms ended in different forms in HSE06 and r²SCAN, so part of their difference is one of structure.", "With the passivant: In HSE06's charge +3 the stack has rebonded well beyond the defect, and an atom over 5 Å away has moved by over 1 Å. Its energy and levels include that rearrangement.", "With the passivant: Other charges were tried only in r²SCAN, which gave none that HSE06 took up. This cell can't show a shallow level.", "With the passivant: In charge +3 it lies 5.9 Å into the amorphous In₃GaZn₂O₈ from interface 1, amorphous In₃GaZn₂O₈ under amorphous Al₂O₃.", "Bare: In HSE06's charge +2 the atoms that have moved or rebonded reach nearly or right across the cell, so that form may need its own periodic images. "], "conventions": "Edges, levels and orbitals count from each functional's own valence edge of amorphous In₃GaZn₂O₈, where that layer comes nearest to the bare defect, though a lone interstitial inside that layer counts from the edge at its own place. A built-in field makes that edge vary with depth, which moves any energy that changes the charge. A binding energy is what it takes to remove the passivant, and a reaction energy is negative where passivation gives energy off. An energy at an edge or at mid-gap has the Fermi level there in amorphous In₃GaZn₂O₈, and each defect in its lowest held charge. Atoms keep their numbers in the clean stack, added ones follow those, and z runs across the layers. Each near atom is at its periodic image nearest the defect, so a bond may cross the cell's edge. An IAO charge is an atom's charge in our DFT code's intrinsic atomic orbitals.", "band_edges_eV": {"HSE06": {"amorphous In₃GaZn₂O₈": {"valence": 0.0, "conduction": 2.26}, "amorphous Al₂O₃": {"valence": -0.46, "conduction": 4.98}}, "HISS": {"amorphous In₃GaZn₂O₈": {"valence": 0.0, "conduction": 3.19}, "amorphous Al₂O₃": {"valence": -0.56, "conduction": 5.95}}, "TASK": {"amorphous In₃GaZn₂O₈": {"valence": 0.0, "conduction": 2.07}, "amorphous Al₂O₃": {"valence": -0.59, "conduction": 5.53}}, "r²SCAN": {"amorphous In₃GaZn₂O₈": {"valence": 0.0, "conduction": 1.18}, "amorphous Al₂O₃": {"valence": -0.48, "conduction": 3.89}}}, "binding_energy_eV": {"against a free H atom": {"at the valence edge": {"HSE06": 4.73, "HISS": 5.37, "r²SCAN": 3.87}, "at mid-gap": {"HSE06": 3.6, "HISS": 3.78, "r²SCAN": 3.28}, "at the conduction edge": {"HSE06": 2.47, "HISS": 2.18, "r²SCAN": 2.68}}}, "reaction_energy_at_mid-gap_eV": {"exchanging atoms with H₂ molecules": {"HISS": -1.51, "r²SCAN": -0.94}}, "effect on the gap of amorphous In₃GaZn₂O₈": {"bare, it has the charge +2 across the gap, as a fixed charge or an ionised donor; with the passivant, it has the charge +3 across the gap, as a fixed charge or an ionised donor, but in charge +3 the passivant has left the vacancy": ["HSE06", "HISS", "r²SCAN"]}, "lowest_held_charges_as_the_Fermi_level_rises_through_that_gap": {"bare": {"HSE06": ["+2"], "HISS": ["+2"], "TASK": ["+2", "0"], "r²SCAN": ["+2"]}, "passivated": {"HSE06": ["+3"], "HISS": ["+3"], "r²SCAN": ["+3"]}}, "charge_transition_levels_eV": {"bare": {"+2/0": {"HSE06": 2.86, "HISS": 3.55, "TASK": 1.9, "r²SCAN": 1.94}}, "passivated": "No deep level was found."}, "agreement_of_the_functionals": {"spread_of_the_binding_energy_at_mid-gap": "0.50 eV, or 14% of HSE06's binding energy", "all_give_the_reaction_with_the_elements_one_sign": true, "all_give_one_effect_on_the_gap": true}, "bare_at_mid-gap_in_HSE06": [{"charge": "+2", "net_spin_moment_mu_B": 0, "atoms": [{"atom": "In17", "bonds_angstrom": {"O243": 2.055, "O238": 2.096, "O64": 2.102, "O131": 2.111, "O95": 2.126}, "iao_charge": 1.13, "iao_charge_in_the_clean_stack": 1.14}, {"atom": "In36", "bonds_angstrom": {"O245": 2.061, "O206": 2.108, "O70": 2.198, "O243": 2.296, "O224": 2.302, "O261": 2.39}, "iao_charge": 1.18, "iao_charge_in_the_clean_stack": 1.15}, {"atom": "In37", "bonds_angstrom": {"O203": 2.049, "O261": 2.079, "O242": 2.119, "O100": 2.125, "O68": 2.248}, "iao_charge": 1.19, "iao_charge_in_the_clean_stack": 1.18}, {"atom": "In33", "bonds_angstrom": {"O242": 2.128, "O247": 2.157, "O243": 2.18, "O237": 2.185, "O127": 2.222, "O206": 2.461}, "iao_charge": 1.15, "iao_charge_in_the_clean_stack": 1.14}, {"atom": "In21", "bonds_angstrom": {"O203": 2.098, "O110": 2.122, "O67": 2.126, "O237": 2.127, "O265": 2.243}, "iao_charge": 1.21, "iao_charge_in_the_clean_stack": 1.2}, {"atom": "O72", "bonds_angstrom": {"Ga1": 1.851, "Ga2": 1.87, "In39": 2.268}, "bond_angles_degrees": [95.1, 110.9, 112.4], "iao_charge": -0.81, "iao_charge_in_the_clean_stack": -0.79}, {"atom": "In24", "bonds_angstrom": {"O195": 2.091, "O263": 2.121, "O132": 2.158, "O91": 2.235, "O110": 2.43}, "iao_charge": 1.2, "iao_charge_in_the_clean_stack": 1.16}, {"atom": "O248", "bonds_angstrom": {"Ga1": 1.864, "Zn54": 1.897, "Zn41": 1.933}, "bond_angles_degrees": [94.4, 120.9, 121.0], "iao_charge": -1.13, "iao_charge_in_the_clean_stack": -1.04}], "distances_across_the_defect_angstrom": {"In36–In33": 3.31, "In17–In36": 3.64, "In37–In33": 3.79, "In36–In37": 3.83, "In17–In33": 3.89, "In17–In37": 4.11}, "new_bonds_angstrom": {"Ga16–O198": 2.18, "In23–O127": 2.33, "In24–O110": 2.43, "In26–O214": 2.3, "In31–O106": 2.31, "In33–O206": 2.46, "In33–O242": 2.13, "In34–O256": 2.27, "In36–O243": 2.3, "In37–O68": 2.25, "In39–O72": 2.27, "Zn43–O129": 2.12, "Zn48–O67": 2.03, "O134–Al171": 2.07}, "broken_bonds_angstrom": {"In21–O72": 3.38, "In24–O248": 3.56, "In26–O198": 3.39, "In31–O206": 3.6, "In33–O67": 3.74, "In34–O243": 4.59, "Zn41–O132": 2.67, "Zn43–O70": 2.8, "Zn48–O76": 2.62, "Zn58–O256": 2.51, "O134–Al179": 2.52}, "largest_move_of_a_host_atom_angstrom": {"within 5 Å": 1.84, "beyond": 0.81}, "included_correction_for_periodic_images_eV": 0.14}], "passivated_in_HSE06": [{"charge": "+3", "net_spin_moment_mu_B": 0, "atoms": [{"atom": "H271", "bonds_angstrom": {"O261": 0.996}, "iao_charge": 0.38}, {"atom": "Ga20", "bonds_angstrom": {"O76": 1.8, "O265": 1.831, "O87": 1.86, "O63": 1.918}, "bond_angles_degrees": [93.9, 97.1, 101.6, 105.3, 110.3, 144.1], "iao_charge": 1.01, "iao_charge_in_the_clean_stack": 1.01}, {"atom": "O67", "bonds_angstrom": {"In34": 2.128, "In33": 2.145, "In21": 2.148}, "bond_angles_degrees": [96.9, 114.6, 134.9], "iao_charge": -0.89, "iao_charge_in_the_clean_stack": -0.84}, {"atom": "In21", "bonds_angstrom": {"O110": 2.039, "O203": 2.123, "O67": 2.148, "O237": 2.177, "O265": 2.238}, "iao_charge": 1.21, "iao_charge_in_the_clean_stack": 1.2}, {"atom": "O72", "bonds_angstrom": {"Ga1": 1.826, "Ga2": 1.854}, "bond_angles_degrees": [111.1], "iao_charge": -0.83, "iao_charge_in_the_clean_stack": -0.79}, {"atom": "In31", "bonds_angstrom": {"O112": 1.983, "O130": 1.998, "O70": 2.096, "O206": 2.137}, "bond_angles_degrees": [81.3, 98.6, 105.3, 118.8, 122.3, 127.7], "iao_charge": 1.23, "iao_charge_in_the_clean_stack": 1.25}, {"atom": "O117", "bonds_angstrom": {"Ga8": 1.867, "In39": 2.051, "In25": 2.22}, "bond_angles_degrees": [107.0, 118.5, 132.8], "iao_charge": -0.81, "iao_charge_in_the_clean_stack": -0.82}, {"atom": "In34", "bonds_angstrom": {"O231": 2.035, "O195": 2.09, "O121": 2.12, "O67": 2.128, "O256": 2.309}, "iao_charge": 1.15, "iao_charge_in_the_clean_stack": 1.14}], "new_bonds_angstrom": {"In6–O132": 2.45, "In34–O256": 2.31, "In36–O242": 2.14, "In36–O243": 2.42, "In37–O68": 2.1, "In38–O224": 2.2, "In39–O117": 2.05, "Zn57–O100": 2.28, "Zn57–O127": 2.09, "Zn59–O138": 2.2, "Al170–O222": 2.22, "O261–H271": 1.0}, "broken_bonds_angstrom": {"Ga20–O67": 3.06, "In21–O72": 2.88, "In31–O117": 3.25, "In34–O243": 4.34, "In36–O224": 3.62, "In39–O261": 3.27, "Zn57–O68": 3.21, "Zn58–O256": 2.54, "O97–Al187": 2.53, "Al165–O222": 2.76}, "largest_move_of_a_host_atom_angstrom": {"within 5 Å": 1.36, "beyond": 1.71}, "included_correction_for_periodic_images_eV": 0.39, "near_atoms_angstrom": {"H271": [0.0, 0.0, 0.0], "O261": [-0.5, 0.76, -0.4], "O72": [1.06, -1.33, 0.1], "In37": [0.78, 0.99, -2.1], "In29": [-2.59, 0.21, -0.75], "O110": [-1.96, -1.79, -1.05], "O218": [1.96, 1.76, 1.29], "In39": [0.58, 1.15, 2.67], "Ga1": [2.78, -1.04, -0.43], "Ga2": [1.0, -2.25, 1.71], "In36": [-0.86, 3.07, -0.08], "In21": [-0.37, -2.26, -2.23], "O102": [0.83, -0.87, 3.0], "O68": [2.69, 0.18, -1.8], "O104": [-2.97, -0.51, 1.25], "O203": [-0.18, -0.41, -3.26], "O242": [0.93, 2.94, -1.25], "O70": [-0.92, 2.5, 2.14], "O237": [0.39, -4.04, -1.22], "O265": [1.7, -2.45, -3.05], "O206": [0.34, 4.6, 0.87], "O117": [1.16, 1.75, 4.54], "In31": [-0.1, 4.26, 2.93], "O67": [-0.99, -3.71, -3.68], "O231": [-2.89, -1.31, -4.47], "Ga20": [1.53, -2.46, -4.88], "O63": [2.45, -0.79, -5.11], "Ga8": [2.98, 2.05, 4.86], "In33": [-0.04, -5.41, -2.79], "O130": [1.73, 4.53, 3.68], "O195": [-3.93, -3.82, -2.77], "In34": [-2.91, -3.34, -4.53], "In25": [0.15, 1.7, 6.52], "O76": [0.37, -2.72, -6.23], "O112": [-1.28, 5.48, 3.97], "O87": [2.75, -3.77, -5.36], "O256": [-4.89, -2.9, -5.64], "O121": [-2.49, -4.81, -6.0]}}], "hydrogen's_vibrations_in_r²SCAN": {"charge": "+3", "stretches_with_only_that_bond's_atoms_moving_per_cm": [{"bond": "O261–H271", "length_angstrom": 1.006, "with_H": {"harmonic": 2905, "anharmonic_fundamental": 2427}, "with_D": {"harmonic": 2115, "anharmonic_fundamental": 1873}}], "harmonic_modes_of_its_H_with_all_other_atoms_held_per_cm": [918, 1206, 2822], "their_zero_point_energy_eV": {"H": 0.307, "D": 0.217}}, "higher_forms_with_the_passivant": {"charge +3": {"HSE06": [{"eV_higher": 0.11, "net_spin_moment_mu_B": 0, "new_bonds_angstrom": {"In34–O256": 2.33, "In36–O242": 2.24, "In36–O243": 2.2, "In37–O68": 2.11, "Zn50–O67": 2.04, "Zn50–O110": 2.04, "Zn57–O127": 2.15, "Al170–O222": 2.18, "O224–H271": 0.98}, "broken_bonds_angstrom": {"Ga20–O67": 3.47, "In26–O76": 3.2, "In28–O94": 3.06, "In34–O243": 4.59, "In35–O91": 2.55, "In36–O224": 3.31, "Zn50–O243": 3.26, "Zn50–O258": 3.27, "Zn57–O68": 3.16, "Zn58–O256": 2.65, "O97–Al187": 2.7, "Al165–O222": 2.96}}], "r²SCAN": [{"eV_higher": 0.12, "net_spin_moment_mu_B": 0, "new_bonds_angstrom": {"In34–O256": 2.33, "In36–O242": 2.13, "In36–O243": 2.3, "In37–O68": 2.11, "In38–O224": 2.28, "In39–O117": 2.23, "Zn57–O100": 2.15, "Zn57–O127": 2.08, "Al170–O222": 2.18, "O261–H271": 1.01}, "broken_bonds_angstrom": {"In13–O245": 2.83, "Ga20–O67": 2.96, "In34–O243": 4.28, "In36–O224": 3.32, "In36–O261": 2.84, "Zn57–O68": 3.24, "Zn58–O256": 2.46, "O97–Al187": 2.57, "Al165–O222": 2.8}}, {"eV_higher": 0.2, "net_spin_moment_mu_B": 0, "new_bonds_angstrom": {"In34–O256": 2.34, "In36–O243": 2.29, "In37–O68": 2.29, "Zn43–O104": 2.2, "Zn52–O126": 2.1, "Zn57–O129": 1.99, "Zn57–O218": 2.17, "Al170–O222": 2.16, "O242–H271": 0.99}, "broken_bonds_angstrom": {"Ga18–O129": 3.02, "Ga20–O67": 2.99, "In34–O243": 4.17, "Zn52–O265": 2.86, "Zn57–O232": 3.75, "Zn57–O242": 3.1, "Zn58–O256": 2.42, "O97–Al187": 2.58, "Al165–O222": 2.79}}, {"eV_higher": 0.24, "net_spin_moment_mu_B": 0, "new_bonds_angstrom": {"In34–O256": 2.35, "In36–O243": 2.32, "In37–O68": 2.28, "Al170–O222": 2.14, "O242–H271": 0.99}, "broken_bonds_angstrom": {"Ga20–O67": 2.83, "In31–O206": 2.75, "In34–O243": 4.21, "O97–Al187": 2.59, "Al165–O222": 2.81}}, {"eV_higher": 0.4, "net_spin_moment_mu_B": 0, "new_bonds_angstrom": {"In34–O256": 2.36, "In36–O243": 2.32, "In37–O68": 2.3, "O127–H271": 1.0, "Al170–O222": 2.16}, "broken_bonds_angstrom": {"Ga20–O67": 2.86, "In34–O243": 4.19, "O97–Al187": 2.6, "Al165–O222": 2.81}}, {"eV_higher": 0.74, "net_spin_moment_mu_B": 0, "new_bonds_angstrom": {"In31–O106": 2.45, "In34–O256": 2.29, "In36–O242": 2.29, "In36–O243": 2.41, "In37–O68": 2.09, "In38–O224": 2.26, "Zn57–O100": 2.28, "Zn57–O127": 2.19, "Al170–O222": 2.15, "O242–H271": 0.97}, "broken_bonds_angstrom": {"Ga20–O67": 3.02, "In21–O72": 2.97, "In30–O242": 3.0, "In31–O206": 2.84, "In34–O243": 4.26, "In36–O224": 3.48, "Zn57–O68": 3.11, "Zn58–O256": 2.48, "O97–Al187": 2.59, "Al165–O222": 2.81}}, {"eV_higher": 0.81, "net_spin_moment_mu_B": 0, "new_bonds_angstrom": {"In34–O256": 2.4, "In36–O242": 2.2, "In36–O243": 2.37, "In37–O68": 2.11, "In38–O224": 2.26, "Zn57–O100": 2.04, "Zn57–O127": 2.19, "O131–H271": 1.01, "Al170–O222": 2.16}, "broken_bonds_angstrom": {"In19–O131": 3.22, "Ga20–O67": 2.97, "In34–O243": 4.22, "In36–O224": 3.51, "Zn45–O100": 3.01, "Zn57–O68": 3.15, "Zn58–O256": 2.43, "O97–Al187": 2.62, "Al165–O222": 2.84}}]}}, "charges_tried_and_not_held_with_the_passivant": {"r²SCAN": {"0": "an electron lay in the stack's own empty states, wholly or in part"}}, "run_times": ["r²SCAN relaxation in our DFT code, 61 runs (269 to 271 atoms): 64 to 414 s each on 16 vCPUs (AMD EPYC, Intel Xeon).", "search of the defect's forms with the learned potential PET-MAD, 6 runs (269 to 271 atoms): 317 to 999 s each on 16 vCPUs (AMD EPYC, Intel Xeon).", "r²SCAN single point with a search for lower states in our DFT code, 10 runs (269 to 271 atoms): 128 to 570 s each on 16 vCPUs (AMD EPYC, Intel Xeon).", "r²SCAN rough single points on the proposed forms in our DFT code, 17 runs (269 to 271 atoms): 52 to 293 s each on 16 vCPUs (AMD EPYC, Intel Xeon).", "relaxations with a learned potential, and not DFT, 13 runs (269 to 271 atoms): 8 to 21 s each on one shared H100.", "HSE06 relaxation in our DFT code, 6 runs (269 to 271 atoms): 17 to 70 s each on one H200.", "HSE06 single point with a search for lower states in our DFT code, 2 runs (270 atoms): 598 to 2,064 s each on 32 vCPUs (AMD EPYC, Intel Xeon).", "HSE06 relaxation in our DFT code (269 atoms): 18 s on one H100.", "HSE06 relaxation in our DFT code, 5 runs (269 to 271 atoms): 428 to 656 s each on 16 vCPUs (AMD EPYC, Intel Xeon).", "HSE06 single point with a search for lower states in our DFT code, 3 runs (269 to 271 atoms): 35 to 37 s each on one H200.", "HISS single point with a search for lower states in our DFT code, 2 runs (269 atoms): 52 to 64 s each on one H200.", "HISS single point with a search for lower states in our DFT code, 2 runs (270 atoms): 703 to 909 s each on 32 vCPUs (AMD EPYC, Intel Xeon).", "TASK single point with a search for lower states in our DFT code, 3 runs (269 to 270 atoms): 125 to 290 s each on 16 vCPUs (AMD EPYC).", "r²SCAN displacements of hydrogen in our DFT code (270 atoms): 831 s on 16 vCPUs (Intel Xeon).", "HSE06 relaxation in our DFT code (271 atoms): 1,209 s on 32 vCPUs (AMD EPYC).", "HSE06 single point with a search for lower states in our DFT code (271 atoms): 42 s on one H100."]}